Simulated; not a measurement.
{"formula": "SrMn3(PO4)3", "space_group": "Imma", "property": "relaxed structure and formation energy", "method": {"name": "r²SCAN+U (U = 1.7 eV on Mn)", "program": "dft", "known_error": "On oxides and halides with a U in our tests, it missed measured formation enthalpies by 0.03 eV per atom and volumes by 1% on average. Its competing phases and elements may have used any of our builds. Put on one zero, their energies agreed within 0.13 meV per atom in nine of ten, but about one magnetic run in fifty ended in another state."}, "notes": ["A learned potential took the relaxation's first steps, and DFT finished it. No distortion of lower symmetry was looked for, except any that an order of spins or orbitals brings, so the crystal may be unstable against one.", "The hull is built from a list of measured and predicted phases of these elements, in the same method. Most of those were relaxed by a learned potential and then loosely by DFT, which in a few left the potential's cell as it was.", "The energies of the metals with a U, and of O₂, F₂ and Cl₂, each have a shift that is fitted to measured formation enthalpies.", "A label such as Mn1 counts that element's sites, in the structure's order.", "The formation energy is relative to fcc Sr (ferromagnetic in r²SCAN, unlike the real metal; the moments lower that metal by about 8 meV per Sr atom), Mn's fitted energy, black P (measured enthalpies usually start from red P or else from white P, which lies higher) and O₂'s fitted energy.", "Our list of phases has no other structure of this formula, so none was compared.", "Its gap is called direct or indirect in the zone of the magnetic cell, which is twice as large as the crystal's primitive cell and folds its bands.", "In our tests on oxides of divalent Mn or Ni, the gap in r²SCAN with a U was mostly too narrow, by up to 1.8 eV.", "r²SCAN+U can choose the wrong magnetic order, or give one to a crystal that really has none."], "caution": "Some of these results are doubtful; see the notes after them.", "values": {"formation_energy_eV_per_atom": -2.613, "energy_above_hull_meV_per_atom": 0, "band_gap_eV": 0.56, "gap_is_direct": true, "least_direct_gap_eV": 0.56, "density_g_per_cm3": 3.75, "volume_Å3_per_atom": 12.51, "magnetic_order": "antiferromagnetic", "kind_of_order_is_decided_in_this_method": true, "net_moment_μB_per_formula_unit": 0.0, "dimensions_of_bonding": 3, "is_polar": false, "nearest_neighbours_Å": {"P–O": 1.52, "Mn–O": 1.94, "Sr–O": 2.66}, "neighbours": {"Sr": "8 O (2 at 2.66, 4 at 2.67 and 2 at 2.72 Å)", "Mn1": "6 O (4 at 1.94 and 2 at 2.25 Å) [MnO₆ octahedron, uneven bonds, angles 85 to 95°]", "Mn2": "6 O (2 at 2.13 and 4 at 2.19 Å) [MnO₆ octahedron, angles 66 to 108°]", "P1 and P2": "4 O at 1.52 to 1.58 Å", "O1 and O4": "1 P at 1.52 to 1.53 Å, 1 Mn at 2.19 to 2.25 Å (P–O–Mn 134 to 138°) and 1 Sr at 2.66 to 2.67 Å", "O2": "1 P at 1.55 Å, 2 Mn at 2.13 Å and 1 Sr at 2.72 Å", "O3": "1 P at 1.58 Å and 2 Mn at 1.94 and 2.19 Å"}, "shortest_distances_of_other_pairs_Å": {"Mn–Mn": 3.28, "Sr–Mn": 3.86}, "lowest_mixture_of_other_formulas": [{"formula": "SrMn3(P2O7)2", "space_group": "P2_1/c", "share_of_atoms": 0.386, "formation_energy_eV_per_atom": -2.63}, {"formula": "SrMnP2O7", "space_group": "P2_1/c", "share_of_atoms": 0.386, "formation_energy_eV_per_atom": -2.8, "structure_is_from": "the Materials Project"}, {"formula": "Mn7O8(PO4)", "space_group": "I4_1/acd", "share_of_atoms": 0.175, "formation_energy_eV_per_atom": -2.173, "structure_is_by_analogy": true}, {"formula": "MnPO4", "space_group": "P2_1/c", "share_of_atoms": 0.053, "formation_energy_eV_per_atom": -2.34, "structure_is_by_analogy": true}], "energy_above_that_mixture_meV_per_atom": -13}, "measured": ["Measured at an unlisted temperature: a = 10.237 Å, b = 13.898 Å and c = 6.623 Å (Alhakmi et al., Acta Crystallographica E, 2013; COD 2238573). The relaxed volume is 0.9% larger. In the measured cell, the relaxed fractional coordinates put every atom within 0.02 Å of its measured place.", "Measured: volume 12.40 Å³/atom (296 K, diffraction)."], "structure": {"cell": {"a": 10.303, "b": 13.914, "c": 6.633}, "sites": [["Sr", "4e", 0, 0.25, 0.3948], ["Mn", "4a", 0, 0, 0], ["Mn", "8g", 0.25, 0.6323, 0.25], ["P", "4e", 0, 0.25, 0.9087], ["P", "8g", 0.25, 0.0734, 0.25], ["O", "8h", 0, 0.1604, 0.0411], ["O", "8i", 0.1173, 0.25, 0.7614], ["O", "16j", 0.1387, -0.0006, 0.1983], ["O", "16j", 0.2053, 0.1338, 0.4279]], "relaxed_in": "r²SCAN+U (U = 1.7 eV on Mn)", "before_relaxation": {"source": "a measured one from the Crystallography Open Database", "space_group": "Imma", "cell": {"a": 10.237, "b": 13.898, "c": 6.623}, "sites": [["Sr", "4e", 0, 0.25, 0.394], ["Mn", "4a", 0, 0, 0], ["Mn", "8g", 0.25, 0.6323, 0.25], ["P", "4e", 0, 0.25, 0.9071], ["P", "8g", 0.25, 0.0735, 0.25], ["O", "8h", 0, 0.1604, 0.039], ["O", "8i", 0.1174, 0.25, 0.7602], ["O", "16j", 0.1378, 0, 0.1971], ["O", "16j", 0.2044, 0.1336, 0.4274]]}}, "notes_on_the_results": {"notes": ["Through its 8 O, Sr shares edges with 4 Mn and 2 P, and corners with 2 Mn and 4 P. Through its 6 O, Mn1 shares corners with 2 Sr, 4 Mn (Mn–O–Mn 120°) and 6 P. Through its 6 O, Mn2 shares edges with 2 Sr, 1 Mn and 1 P, and corners with 2 Mn (Mn–O–Mn 120°) and 4 P. Through its 4 O, P1 shares edges with 2 Sr, and corners with 6 Mn. Through its 4 O, P2 shares an edge with 1 Mn, and corners with 2 Sr and 4 Mn.", "The relaxed crystal is itself among the listed phases, one from the Materials Project, and the Materials Project or the COD lists a sample in its space group.", "Occupations of the d shells' natural orbitals, out of 1 for each spin, with U = 1.7 eV on Mn: Mn1, majority 1.00 × 2, 0.99, 0.98, 0.49 and minority 0.21, 0.12, 0.08, 0.05, 0.04; Mn2, majority 1.00 × 2, 0.99 × 2, 0.98 and minority 0.09, 0.08, 0.03 × 2, 0.02.", "The electrons with a U may settle in several states, and this is the lowest that a search found in this cell."]}, "run_times": {"relaxation_and_ground_state": ["The learned potential PET-OMat, first guess at the structure, which DFT may not use (38 atoms): 9 s on 4 vCPUs (AMD EPYC).", "r²SCAN+U single point, 30 runs (spin-polarised): from 13 s (38 atoms, 24 k-points) to 77 s (76 atoms, 54 k-points, light settings) on 16 vCPUs (AMD EPYC), summing to 15 min.", "r²SCAN+U search for the lowest filling of the orbitals (38 atoms, 16 k-points, spin-polarised, light settings): 51 s on 4 vCPUs (AMD EPYC).", "r²SCAN+U search for the lowest filling of the orbitals (76 atoms, 4 k-points, spin-polarised, light settings): 25 s on 16 vCPUs (AMD EPYC).", "r²SCAN+U relaxation, 3 runs (spin-polarised): from 31 s (38 atoms, 45 k-points, 7 steps) to 75 s (76 atoms, 24 k-points, 7 steps) on 16 vCPUs (AMD EPYC), summing to 2.4 min.", "r²SCAN+U single point with band energies, 2 runs (76 atoms, 48 k-points, spin-polarised): 88 s (bands at 28 k-points) and 2.3 min (bands at 57 k-points) on 16 vCPUs (AMD EPYC).", "Together these used 5.8 vCPU-hours."]}}